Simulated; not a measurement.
{"formula": "KBa4Bi3O", "space_group": "I4/mcm", "property": "phonon spectrum", "method": {"name": "harmonic phonons by finite displacements in r²SCAN+rVV10", "program": "The DFT code for the forces and phonopy 4.13 for the interpolation, with our own scripts for the force constants and sums", "known_error": "In our tests of r²SCAN on insulators without moments, the highest optical frequency at Γ, without any longitudinal shift, was typically 1.3% from the measured one (91 crystals) and the entropy at 298 K 1.2% (62), with nine in ten within about 6 and 4%, but one soft polar mode was 30% too low."}, "notes": ["The force constants are from frozen waves at 4 distinct wavevectors, on a superlattice that is at least 17 Å across.", "The LO–TO splitting is from Born charges and ε∞ found by perturbation theory with r²SCAN.", "The optical frequencies at Γ are without the shift of the longitudinal modes.", "The sums over the modes are given whether or not the crystal survives to each temperature, and leave out anharmonicity and thermal expansion.", "An instability between the calculated wavevectors could be missed, as could a weak one to a uniform strain.", "The Debye temperature is that of a Debye spectrum with the same mean frequency, and can lie far from the usual one, which rests on the sound waves.", "The dispersion's lines are in the reciprocal axes of the conventional cell, and run from Γ up to the wave that doubles the primitive cell. A point with * is interpolated, which is least sure for the lowest branches, and can make a real mode imaginary. At ζ = 0 the longitudinal modes have their shift for that direction.", "Wavevectors q are in the reciprocal axes of the conventional cell.", "The vibrations are calculated without spin–orbit coupling, which can shift them with such heavy atoms.", "The remaining notes are on the crystal's structure and ground state.", "Without spin–orbit coupling, the gap in r²SCAN+rVV10 of a compound of Pb, Bi or Po can be far wider than the real one, as it is in PbTe and Bi₂Te₃.", "With spin–orbit coupling a gap in r²SCAN+rVV10 is usually too narrow, so it needn't be nearer the real one than the gap without."], "values": {"has_imaginary_modes": false, "highest_frequency_cm-1": 322, "optical_frequencies_at_gamma_cm-1": [41, 41, 44, 45, 45, 47, 50, 50, 53, 53, 53, 58, 58, 62, 63, 63, 63, 70, 70, 71, 71, 71, 72, 75, 75, 79, 79, 80, 94, 94, 96, 97, 98, 98, 104, 104, 112, 120, 123, 130, 132, 132, 135, 136, 136, 266, 266, 268, 268, 283, 293], "highest_longitudinal_frequency_at_gamma_cm-1": 320, "frequencies_at_zone_boundary_cm-1": {"q = (1/2, 0, 1/2)": [31, 31, 33, 33, 39, 39, 47, 47, 48, 48, 52, 52, 55, 55, 59, 59, 61, 61, 64, 64, 66, 66, 70, 70, 73, 73, 77, 77, 80, 80, 85, 85, 92, 92, 95, 95, 103, 103, 110, 110, 118, 118, 130, 130, 136, 136, 137, 137, 269, 269, 279, 279, 297, 297], "q = (0, 0, 1)": [32, 32, 33, 34, 34, 42, 42, 45, 45, 49, 52, 54, 54, 55, 55, 64, 66, 66, 67, 67, 69, 69, 70, 70, 70, 74, 74, 76, 77, 77, 82, 87, 94, 94, 94, 96, 97, 97, 115, 117, 117, 118, 130, 131, 131, 136, 136, 141, 267, 267, 270, 270, 290, 322], "q = (1/2, 1/2, 0)": [33, 37, 38, 38, 38, 42, 42, 44, 45, 49, 51, 52, 52, 56, 60, 60, 61, 62, 63, 64, 66, 66, 67, 70, 71, 72, 75, 82, 83, 84, 84, 87, 92, 93, 94, 99, 100, 102, 103, 112, 115, 120, 127, 129, 135, 135, 138, 143, 269, 270, 287, 287, 288, 307]}, "dispersion_cm-1": {"(ζ, 0, 0)": {"ζ = 0": [0, 0, 0, 41, 41, 43, 45, 45, 47, 50, 50, 53, 53, 54, 58, 58, 62, 63, 63, 63, 70, 71, 71, 71, 71, 75, 75, 76, 79, 80, 83, 94, 96, 97, 98, 98, 98, 103, 104, 112, 120, 123, 130, 132, 133, 135, 136, 138, 266, 268, 268, 283, 288, 293], "ζ = 1/2*": [28, 30, 36, 37, 40, 40, 42, 45, 48, 48, 51, 53, 57, 58, 58, 60, 62, 63, 64, 64, 64, 67, 70, 71, 72, 73, 74, 77, 82, 82, 83, 84, 91, 93, 95, 96, 102, 105, 110, 110, 118, 118, 129, 131, 134, 136, 137, 138, 269, 269, 278, 283, 286, 304], "ζ = 1": [32, 32, 33, 34, 34, 42, 42, 45, 45, 49, 52, 54, 54, 55, 55, 64, 66, 66, 67, 67, 69, 69, 70, 70, 70, 74, 74, 76, 77, 77, 82, 87, 94, 94, 94, 96, 97, 97, 115, 117, 117, 118, 130, 131, 131, 136, 136, 141, 267, 267, 270, 270, 290, 322]}, "(ζ, ζ, 0)": {"ζ = 0": [0, 0, 0, 41, 41, 43, 45, 45, 47, 50, 50, 53, 53, 54, 58, 58, 62, 63, 63, 63, 70, 71, 71, 71, 71, 75, 75, 76, 79, 80, 83, 94, 96, 97, 98, 98, 98, 103, 104, 112, 120, 123, 130, 132, 133, 135, 136, 138, 266, 268, 268, 283, 288, 293], "ζ = 1/4*": [23, 24, 34, 35, 41, 43, 44, 44, 46, 50, 51, 52, 52, 57, 58, 59, 61, 61, 61, 66, 66, 67, 70, 71, 73, 73, 76, 78, 80, 83, 83, 90, 93, 95, 95, 98, 101, 104, 108, 108, 118, 121, 127, 132, 134, 135, 137, 139, 267, 269, 277, 285, 288, 300], "ζ = 1/2": [33, 37, 38, 38, 38, 42, 42, 44, 45, 49, 51, 52, 52, 56, 60, 60, 61, 62, 63, 64, 66, 66, 67, 70, 71, 72, 75, 82, 83, 84, 84, 87, 92, 93, 94, 99, 100, 102, 103, 112, 115, 120, 127, 129, 135, 135, 138, 143, 269, 270, 287, 287, 288, 307]}, "(0, 0, ζ)": {"ζ = 0": [0, 0, 0, 41, 41, 43, 45, 45, 47, 50, 53, 53, 53, 55, 58, 58, 63, 63, 63, 67, 70, 70, 71, 71, 71, 71, 75, 75, 79, 79, 82, 94, 94, 97, 98, 98, 103, 104, 108, 112, 120, 123, 130, 132, 132, 135, 136, 136, 266, 266, 268, 268, 293, 320], "ζ = 1/2*": [18, 18, 27, 37, 41, 41, 45, 45, 46, 50, 51, 51, 54, 54, 55, 62, 65, 65, 66, 68, 70, 70, 71, 71, 71, 74, 74, 76, 78, 78, 79, 92, 94, 94, 97, 97, 98, 101, 112, 114, 119, 121, 130, 132, 132, 136, 136, 138, 266, 266, 270, 270, 292, 321], "ζ = 1": [32, 32, 33, 34, 34, 42, 42, 45, 45, 49, 52, 54, 54, 55, 55, 64, 66, 66, 67, 67, 69, 69, 70, 70, 70, 74, 74, 76, 77, 77, 82, 87, 94, 94, 94, 96, 97, 97, 115, 117, 117, 118, 130, 131, 131, 136, 136, 141, 267, 267, 270, 270, 290, 322]}}, "density_of_states": {"bin_width_cm-1": 20, "percent_of_modes": [1, 8, 20, 24, 14, 10, 11, 1, 0, 0, 0, 0, 0, 6, 4, 1, 0]}, "mean_frequency_cm-1": 100, "mean_frequency_by_element_cm-1": {"K": 107, "Ba": 83, "Bi": 64, "O": 273}, "debye_temperature_of_the_mean_frequency_K": 192, "widest_gap_cm-1": 123, "branch_groups": [{"branches": 48, "range_cm-1": [0, 143], "kinetic_energy_percent": {"Ba": 50, "Bi": 37, "K": 12}}, {"branches": 6, "range_cm-1": [266, 322], "kinetic_energy_percent": {"O": 96}}], "zero_point_energy_meV_per_atom": 18.7, "vibrational_free_energy_meV_per_atom": {"50 K": 17, "100 K": 8, "200 K": -25, "298 K": -70, "600 K": -250, "1000 K": -550}, "vibrational_entropy_J_per_K_mol_atoms": {"50 K": 10.7, "100 K": 23.2, "200 K": 38.6, "298 K": 48.2, "600 K": 65.3, "1000 K": 78.0}, "isochoric_heat_capacity_J_per_K_mol_atoms": {"50 K": 14.9, "100 K": 20.6, "200 K": 23.5, "298 K": 24.3, "600 K": 24.8, "1000 K": 24.9}, "isochoric_specific_heat_at_298_K_J_per_g_K": 0.177, "mean_on_site_force_constant_N_per_m": {"K": 29, "Ba": 65, "Bi": 59, "O": 72}, "rms_displacement_along_one_axis_at_298_K_Å": {"K": 0.175, "Ba": 0.117, "Bi": 0.118, "O": 0.122}, "rms_displacement_along_one_axis_at_0_K_Å": {"K": 0.07, "Ba": 0.042, "Bi": 0.038, "O": 0.067}, "rms_displacement_by_axis_at_298_K_Å": {"K": {"c": 0.242, "perpendicular to c": 0.129}, "Ba": {"c": 0.113, "perpendicular to c": 0.12}, "Bi": {"c": 0.124, "perpendicular to c": 0.114}, "O": {"c": 0.11, "perpendicular to c": 0.127}}}, "structure": {"cell": {"a": 8.984, "c": 16.712}, "sites": [["K", "4c", 0, 0, 0], ["Ba", "16l", 0.1563, 0.6563, 0.1555], ["Bi", "4a", 0, 0, 0.25], ["Bi", "8h", 0.3794, 0.8794, 0], ["O", "4b", 0, 0.5, 0.25]], "relaxed_in": "r²SCAN+rVV10", "starting_structure": "a measured one from the Crystallography Open Database"}, "ground_state": {"method": "r²SCAN+rVV10", "program": "dft", "energy_above_hull_meV_per_atom": 0, "magnetic_order": "none"}, "notes_on_the_results": {"notes": ["The zone's boundary is listed only where a wave doubles the cell. The softest mode there has 57% of its kinetic energy on Bi and 40% on Ba. Bi moves furthest."]}, "run_times": {"this_property": ["r²SCAN+rVV10 single point (18 atoms, 4×4×4 k-mesh): 32 s on 4 vCPUs (AMD EPYC).", "r²SCAN+rVV10 single point, 41 runs: from 26 s (18 atoms, 4×4×4 k-mesh) to 1.9 min (36 atoms, 32 k-points) on 16 vCPUs (AMD EPYC), summing to 46 min.", "r²SCAN DFPT permittivity and Born charges with their ground state (18 atoms, 32 k-points, further k-points of its own for the field's response): 79 s on 16 vCPUs (AMD EPYC).", "phonopy, phonon spectrum and thermal properties from given force constants (18 atoms): 3 s on 4 vCPUs (AMD EPYC).", "phonopy, phonon density of states from given force constants (18 atoms): 2 s on 4 vCPUs (AMD EPYC).", "phonopy, phonon dispersion from given force constants (18 atoms): 2 s on 4 vCPUs (AMD EPYC).", "Together these used 13 vCPU-hours."]}}